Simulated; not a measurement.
{"formula": "BaLaInS4", "space_group": "P2_1/m", "property": "band gap", "method": {"name": "HSE06, without phonons or spin–orbit coupling, but for the values that name the coupling", "program": "dft", "known_error": "In our tests on 150 semiconductors to which it gave 1 to 4 eV, HSE06 missed the measured gap by 0.3 eV on average, and was up to about 1 eV too narrow in ionic ones."}, "notes": ["HSE06's band edges were sought on its k-mesh, at points where the ground state's bands lie at or near their edges, and where its own levels pointed to a narrower gap. So a place that symmetry doesn't fix is usually taken from those bands, and is only rough.", "Coordinates of k are in the reciprocal axes of the conventional cell."], "structure": {"cell": {"a": 6.905, "b": 6.819, "c": 8.552, "beta": 107.59}, "sites": [["Ba", "2e", 0.2498, 0.25, 0.0586], ["La", "2e", 0.2235, 0.25, 0.5563], ["In", "2e", 0.7625, 0.25, 0.6813], ["S", "2e", 0.5434, 0.25, 0.401], ["S", "2e", 0.5623, 0.25, 0.8685], ["S", "4f", 0.0138, 0.514, 0.7297]], "relaxed_in": "r²SCAN+rVV10", "starting_structure": "a calculated one from the Alexandria database"}, "values": {"band_gap_eV": 2.48, "gap_type": "indirect", "valence_top_at": "Γ", "conduction_bottom_at": "zone-boundary point k = (0.5, 0, 0)", "least_direct_gap_eV": 2.68, "least_direct_gap_at": "near k = (0.44, 0, −0.01)", "band_gap_with_spin_orbit_eV": 2.48}, "ground_state": {"method": "r²SCAN+rVV10", "program": "dft", "energy_above_hull_meV_per_atom": 88, "band_gap_eV": 1.97, "magnetic_order": "none"}, "notes_on_the_results": {"notes": ["Spin–orbit coupling doesn't change the gap in r²SCAN on this structure, and so is taken not to change HSE06's."]}, "run_times": {"this_property": ["HSE06 single point with band energies (14 atoms, 24 k-points, bands at 4 k-points): 21 s on 16 vCPUs (AMD EPYC).", "r²SCAN single point, 2 runs (14 atoms): 10 s (24 k-points) and 20 s (96 k-points) on 4 vCPUs (AMD EPYC).", "r²SCAN single point with band energies (14 atoms, 24 k-points, bands at 85 k-points): 14 s on 16 vCPUs (AMD EPYC).", "r²SCAN single point with band energies, 2 runs (14 atoms, 24 k-points): 16 s (bands at 31 k-points) and 16 s (bands at 30 k-points) on 4 vCPUs (AMD EPYC).", "r²SCAN+SOC single point with band energies (14 atoms, 24 k-points, with a search for the band edges over many further k-points): 19 s on 16 vCPUs (AMD EPYC).", "Together these used 19 vCPU-minutes.", "Of these, the runs added for a study of the band edges with spin–orbit coupling (methods run: r²SCAN, r²SCAN+SOC) used 13 vCPU-minutes.", "A calculation may also rest on runs that weren't added for it."]}}